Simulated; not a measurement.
{"formula": "MgAl2Se4", "space_group": "I-4", "property": "infrared spectrum", "method": {"name": "r²SCAN+rVV10, from the harmonic vibrations at Γ and the Born charges, with the response to a field in r²SCAN", "program": "dft", "known_error": "In our tests of r²SCAN on 200 measured infrared and Raman lines of 41 crystals, half of the frequencies were within 1.6% and nine in ten within 7%, soft ones worst, but no intensity was compared with a measurement."}, "notes": ["By symmetry, the optical modes are 3A, seen in Raman spectra alone; and 5B + 5E, seen in both Raman and infrared spectra.", "Only a few kinds of bond are examined in naming a mode's motion, so it may also stretch others.", "The lines are at their harmonic, transverse frequencies. Stability away from Γ wasn't calculated. Intensities are areas, averaged over directions and for a mole of the formula as it's written. A relative one has the largest as 100, and is null where symmetry forbids the line. Brackets give the direction of the field that is absorbed. Only the main shares of the kinetic energy are given.", "The remaining notes are on the crystal's structure and ground state.", "The gap in r²SCAN+rVV10 is typically 20 to 30% too narrow, by our tests."], "structure": {"cell": {"a": 5.733, "c": 10.701}, "sites": [["Mg", "2a", 0, 0, 0], ["Al", "2b", 0, 0, 0.5], ["Al", "2c", 0, 0.5, 0.25], ["Se", "8g", 0.2341, 0.2389, 0.6343]], "relaxed_in": "r²SCAN+rVV10", "starting_structure": "a calculated one from the Alexandria database"}, "values": {"infrared_active_lines": 10, "strongest_line_cm-1": 339, "its_intensity_km_per_mol": 636, "total_intensity_km_per_mol": 2323, "highest_polar_longitudinal_frequency_cm-1": 408, "lines": [{"frequency_cm-1": 85, "symmetry": "E (⊥ c)", "relative_intensity": 2, "raman_active": true, "kinetic_energy": "Se 87%"}, {"frequency_cm-1": 118, "symmetry": "B (∥ c)", "relative_intensity": 0, "raman_active": true, "kinetic_energy": "Se 68%, Mg 19%"}, {"frequency_cm-1": 130, "symmetry": "E (⊥ c)", "relative_intensity": 0, "raman_active": true, "kinetic_energy": "Se 79%, Al 18%"}, {"frequency_cm-1": 132, "symmetry": "A", "relative_intensity": null, "raman_active": true, "kinetic_energy": "Se 100%"}, {"frequency_cm-1": 133, "symmetry": "B (∥ c)", "relative_intensity": 3, "raman_active": true, "kinetic_energy": "Se 87%"}, {"frequency_cm-1": 181, "symmetry": "A", "relative_intensity": null, "raman_active": true, "kinetic_energy": "Se 100%"}, {"frequency_cm-1": 213, "symmetry": "A", "relative_intensity": null, "raman_active": true, "kinetic_energy": "Se 100%"}, {"frequency_cm-1": 277, "symmetry": "E (⊥ c)", "relative_intensity": 69, "raman_active": true, "kinetic_energy": "Mg 80%, Se 20%"}, {"frequency_cm-1": 279, "symmetry": "B (∥ c)", "relative_intensity": 31, "raman_active": true, "kinetic_energy": "Mg 65%, Se 31%"}, {"frequency_cm-1": 319, "symmetry": "B (∥ c)", "relative_intensity": 73, "raman_active": true, "kinetic_energy": "Al 72%, Se 26%", "motion": "stretches Al–Se"}, {"frequency_cm-1": 339, "symmetry": "E (⊥ c)", "relative_intensity": 100, "raman_active": true, "kinetic_energy": "Al 78%, Se 21%", "motion": "stretches Al–Se"}, {"frequency_cm-1": 376, "symmetry": "E (⊥ c)", "relative_intensity": 68, "raman_active": true, "kinetic_energy": "Al 86%", "motion": "stretches Al–Se"}, {"frequency_cm-1": 380, "symmetry": "B (∥ c)", "relative_intensity": 19, "raman_active": true, "kinetic_energy": "Al 86%", "motion": "stretches Al–Se"}]}, "ground_state": {"method": "r²SCAN+rVV10", "program": "dft", "energy_above_hull_meV_per_atom": 0, "magnetic_order": "none"}, "notes_on_the_results": {"notes": ["The Born charges, as means over directions and each element's atoms, are 2.01 for Mg, 2.46 for Al and −1.73 for Se. A line's dipole needn't follow from the mean Born charges, since their principal values run from −2.35 to −1.01 for Se."]}, "run_times": {"this_property": ["r²SCAN+rVV10 finite-difference Γ-point phonons with their ground state (7 atoms, 4×4×4 k-mesh): 68 s on 16 vCPUs (Intel Xeon).", "r²SCAN DFPT permittivity and Born charges with their ground state (7 atoms, 4×4×4 k-mesh, further k-points of its own for the field's response): 45 s on 4 vCPUs (Intel Xeon).", "Together these used 21 vCPU-minutes."]}}